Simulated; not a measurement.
{"formula": "RbNaPuCl6", "space_group": "P-31c", "property": "relaxed structure and formation energy", "method": {"name": "r²SCAN+U (U = 1 eV on Pu)", "program": "dft", "known_error": "On 18 oxides and halides of Np and Pu in our tests, each left out of the fit of its elements' energies, it missed measured formation enthalpies by 0.04 eV per atom on average, but, partly against estimated enthalpies, it put some halides 0.05 to 0.27 too low."}, "notes": ["A learned potential took the relaxation's first steps, and DFT finished it. No distortion of lower symmetry was looked for, except any that an order of spins or orbitals brings, so the crystal may be unstable against one.", "The values with spin–orbit coupling rest on a further run, with no atom moved and the spins started along c. All the others leave it out.", "The hull is built from a list of measured and predicted phases of these elements, in the same method. Most of those were relaxed by a learned potential and then loosely by DFT, which in a few left the potential's cell as it was.", "The energies of the metals with a U, and of O₂, F₂ and Cl₂, each have a shift that is fitted to measured formation enthalpies.", "The density takes Pu's mass number as 244.", "The formation energy is relative to bcc Rb, bcc Na, Pu's fitted energy and Cl₂'s fitted energy.", "Our list of phases has no other structure of this formula, so none was compared.", "The moments on plutonium are the spins alone, without the orbital moment, which opposes the spin and is usually as large or larger. The real moments on plutonium, and their order, may be quite different, or they may vanish.", "Plutonium has no stable isotope, so this crystal is radioactive.", "The formation energy isn't corrected for spin–orbit coupling.", "In our tests on NpO₂ and PuO₂, the gap in r²SCAN+U was 0.9 to 1.4 eV too narrow (against the measured gaps in McCleskey et al., J. Appl. Phys. 113, 013515, 2013).", "r²SCAN+U can choose the wrong magnetic order, or give one to a crystal that really has none."], "caution": "Some of these results are doubtful; see the notes after them.", "values": {"formation_energy_eV_per_atom": -2.134, "energy_above_hull_meV_per_atom": 5, "band_gap_eV": 1.7, "gap_is_direct": false, "least_direct_gap_eV": 1.73, "density_g_per_cm3": 3.06, "volume_Å3_per_atom": 34.12, "magnetic_order": "ferromagnetic", "kind_of_order_is_decided_in_this_method": false, "net_moment_μB_per_formula_unit": 4.0, "band_gap_with_spin_orbit_eV": 1.64, "dimensions_of_bonding": 3, "is_polar": false, "nearest_neighbours_Å": {"Pu–Cl": 2.61, "Na–Cl": 2.8, "Rb–Cl": 3.3}, "neighbours": {"Rb": "6 Cl at 3.30 Å [RbCl₆ octahedron, angles 86 to 94°]", "Na": "6 Cl at 2.80 Å [NaCl₆ octahedron, angles 78 to 94°]", "Pu": "6 Cl at 2.61 Å [PuCl₆ octahedron, angles 85 to 94°]", "Cl": "1 Pu at 2.61 Å, 1 Na at 2.80 Å and 1 Rb at 3.30 Å"}, "lowest_mixture_of_other_formulas": [{"formula": "Na2PuCl6", "space_group": "P4_2/mnm", "share_of_atoms": 0.5, "formation_energy_eV_per_atom": -2.075, "structure_is_from": "OQMD"}, {"formula": "Rb2PuCl6", "space_group": "P6_3mc", "share_of_atoms": 0.5, "formation_energy_eV_per_atom": -2.204, "structure_is_from": "the Materials Project"}], "energy_above_that_mixture_meV_per_atom": 5}, "structure": {"cell": {"a": 7.108, "c": 14.037}, "sites": [["Rb", "2b", 0, 0, 0], ["Na", "2c", "1/3", "2/3", 0.25], ["Pu", "2d", "2/3", "1/3", 0.25], ["Cl", "12i", 0.0199, 0.3766, 0.6442]], "relaxed_in": "r²SCAN+U (U = 1 eV on Pu)", "before_relaxation": {"source": "a calculated one from the Alexandria database", "space_group": "P-31c", "cell": {"a": 7.18, "c": 14.281}, "sites": [["Rb", "2b", 0, 0, 0], ["Na", "2c", "1/3", "2/3", 0.25], ["Pu", "2d", "2/3", "1/3", 0.25], ["Cl", "12i", 0.0261, 0.3801, 0.6451]]}}, "notes_on_the_results": {"notes": ["Through its 6 Cl, Na shares edges with 3 Pu. Through its 6 Cl, Pu shares edges with 3 Na. That count leaves out Rb.", "The magnetic order is undecided, since the lowest states are too close to rank with confidence. The spins lie 7.1 Å or more apart and hardly couple, so they would be paramagnetic at all but the lowest temperatures.", "An order of the f orbitals strains the crystal by up to 0.8% and shifts atoms by up to 0.07 Å, which is averaged out in the structure that is given.", "Occupations of the f shells' natural orbitals, out of 1 for each spin, with U = 1 eV on Pu: Pu, majority 0.99 × 4, 0.19, 0.18, 0.08 and minority 0.12, 0.11, 0.09, 0.04 × 2, 0.03, 0.00. These 5f orbitals are found without spin–orbit coupling, which would mix them, so the real states are combinations of them.", "The electrons with a U may settle in several states, and this is the lowest that a search found in this cell. The orbitals with a U have less symmetry than the starting structure, and the atoms were free to follow.", "The band gap is indirect, from Γ to M. Both edges of the gap belong to the majority spin. The least direct gap within one spin lies at Γ."]}, "run_times": {"relaxation_and_ground_state": ["The learned potential PET-OMat, first guess at the structure, which DFT may not use (18 atoms): 12 s on 4 vCPUs (AMD EPYC).", "r²SCAN+U single point, 11 runs (18 atoms, spin-polarised): from 70 s (12 k-points, light settings) to 15 min (16 k-points) on 4 vCPUs (Intel Xeon), summing to 35 min.", "r²SCAN+U single point, 9 runs (spin-polarised): from 17 s (36 atoms, 8 k-points, light settings) to 20 min (72 atoms, 20 k-points) on 16 vCPUs, summing to 27 min.", "r²SCAN+U search for the lowest filling of the orbitals, 3 runs (18 atoms, 4 k-points, spin-polarised, light settings): 35 s to 7.7 min each on 4 vCPUs (Intel Xeon), summing to 14 min.", "r²SCAN+U relaxation, 6 runs (18 atoms, spin-polarised): from 2.7 min (16 k-points, 9 steps) to 9.7 min (16 k-points, 11 steps) on 16 vCPUs, summing to 34 min.", "r²SCAN+U single point with band energies, 3 runs (18 atoms, spin-polarised): from 54 s (12 k-points, bands at 17 k-points) to 6.5 min (80 k-points, bands at 61 k-points) on 16 vCPUs (Intel Xeon), summing to 9.9 min.", "r²SCAN+U+SOC single point with band energies (18 atoms, 12 k-points, bands at 17 k-points): 2.2 min on 16 vCPUs (AMD EPYC).", "Together these used 23 vCPU-hours."]}}